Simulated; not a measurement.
{"formula": "V0.233Mn0.767B", "space_group": "Cmcm", "property": "random alloy", "of": {"alloy": "V1-xMnxB", "x": 0.767}, "method": {"name": "r²SCAN on a special quasirandom cell of 60 atoms, at 0 K and without the entropy of mixing", "program": "The DFT code, and icet 4.0 for the arrangement", "known_error": "We have no test on such alloys, and in our tests on eight alloys of two metals, the mixing energy missed the measured or fitted one by 17 meV per atom on average, and by 48 in Cu–Au."}, "notes": ["The cell's spins were started in the ferromagnetic order that was found for MnB. No other start was tried, so a lower state may exist, and a real alloy's spins may be disordered. The mixing energy is taken from each end member's own lowest state, which for VB has no moments.", "In our tests on metals, r²SCAN made strong magnets' moments 14% too large on average, and gave moments to many that have no magnetic order, which can also shift a mixing energy.", "The distances are means over each shared site's 7 nearest atoms."], "values": {"mixing_energy_meV_per_atom": 34.7, "interaction_parameter_eV_per_shared_site": 0.388, "formation_energy_eV_per_atom": -0.53, "net_spin_moment_μB_per_atom": 0.8, "mean_sizes_of_spin_moments_in_atomic_spheres_μB": {"Mn": 2.22, "V": 0.22, "B": 0.07}, "density_g_per_cm3": 6.29, "volume_Å3_per_atom": 8.55, "volume_above_vegards_law_percent": 0.7, "mean_nearest_neighbour_distances_Å": {"V–B": 2.22, "Mn–B": 2.2}}, "structure": {"cell": {"a": 2.995, "b": 7.776, "c": 2.937}, "sites": [[{"V": 0.233, "Mn": 0.767}, "4c", 0, 0.1457, 0.25], ["B", "4c", 0, 0.4344, 0.25]], "relaxed_in": "r²SCAN", "starting_structure": "one between the relaxed VB and MnB, both begun in the structure of VB, which is a measured one from the Crystallography Open Database"}, "ground_state": {"method": "r²SCAN", "program": "dft", "energy_above_hull_meV_per_atom": 43}, "notes_on_the_results": {"notes": ["Among measured and predicted phases the hull is of MnB (Pnma) and VB (Cmcm), and lies 8 meV per atom below the end members in this structure, from which the mixing energy is taken.", "The mixing energy takes the end members on the cell's own k-points, and would be 34.8 meV per atom with them on their usual meshes. In our tests on small cells of metals, the k-points left errors of up to 4 meV per atom in the mixing energy.", "Of its spins, 4 of the 4 on V ended against the net moment, and none had turned over.", "The structure is the supercell's average, in VB's symmetry, and the atoms lie up to 0.05 Å from its sites. A learned potential took the relaxation's first steps, and DFT finished it.", "The formation energy is relative to antiferromagnetic δ-Mn (lower in r²SCAN than its usual form), bcc V and α-rhombohedral B."]}, "run_times": {"this_property": ["r²SCAN single point, 31 runs: from 5 s (4 atoms, 864 k-points, light settings) to 13 s (8 atoms, 480 k-points, spin-polarised, light settings) on 4 vCPUs (AMD EPYC), summing to 4.5 min.", "r²SCAN single point, 9 runs: from 6 s (8 atoms, 486 k-points, spin-polarised, light settings) to 6.2 min (60 atoms, 180 k-points, spin-polarised) on 16 vCPUs, summing to 7.6 min.", "r²SCAN relaxation (4 atoms, 1,056 k-points, 6 steps): 9 s on 4 vCPUs (AMD EPYC).", "r²SCAN relaxation, 8 runs: from 10 s (4 atoms, 5,760 k-points, 5 steps) to 7.0 min (60 atoms, 100 k-points, spin-polarised, 6 steps) on 16 vCPUs (AMD EPYC), summing to 8.7 min.", "r²SCAN single point with band energies (4 atoms, 1,200 k-points, bands at 876 k-points): 9 s on 4 vCPUs (AMD EPYC).", "r²SCAN single point with band energies (4 atoms, 6,336 k-points, bands at 1,002 k-points, spin-polarised): 21 s on 16 vCPUs (AMD EPYC).", "The learned potential PET-OMat, first guess at the structure, which DFT may not use (4 atoms): 12 s on 4 vCPUs (AMD EPYC).", "The learned potential PET-OMat, relaxations of the shaken end members, with the choice of their supercell (60 atoms): 24 s on 4 vCPUs (AMD EPYC).", "icet and the learned potential PET-OMat, search for a special quasirandom structure, and its relaxation to start DFT from (60 atoms): 21 s on 4 vCPUs (AMD EPYC).", "Together these used 4.8 vCPU-hours.", "Its runs, timed or not, include those on its pure end members."]}}